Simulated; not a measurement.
{"formula": "ScZrCoPt", "space_group": "F-43m", "property": "Bader charges", "method": {"name": "r²SCAN, with Bader's analysis of the density", "program": "our DFT code", "known_error": "In our tests on over 100 crystals, our DFT code's and VASP's mean charges of an element differed by 0.01 e in the median, and by about 0.3 e at most, in perchlorates, where our DFT code's match a calculation with all the electrons."}, "notes": ["A Bader charge is not an oxidation state: in a salt it's usually smaller, and in an alloy it also counts how the atoms share the space.", "Our own script averages the atoms' charges, and gives any maximum of the density on a bond between two like atoms of a non-metal or metalloid to those atoms.", "Electrons between the atoms, as in an electride, count as an atom's unless the density has a maximum there.", "The values leave out spin–orbit coupling.", "These calculations were built for searches that have targets. A number that is said to meet or count for no target, or not to be judged, is one that we don't rely on.", "The remaining notes are on the crystal's structure and ground state.", "r²SCAN puts the magnetic metals Cr, Fe and Co too low in energy beside many of their compounds, so one that has been made can seem unstable, most of all where that element is among its competing phases.", "A non-collinear magnetic order, of which none was calculated, may be lower.", "r²SCAN can give a metal moments that are too large, or that the real one lacks, and can choose the wrong order."], "caution": "The crystal's structure or ground state is in some doubt; see the notes after the results.", "structure": {"cell": {"a": 6.525}, "sites": [["Sc", "4a", 0, 0, 0], ["Zr", "4b", 0.5, 0.5, 0.5], ["Co", "4c", 0.25, 0.25, 0.25], ["Pt", "4d", 0.75, 0.75, 0.75]], "relaxed_in": "r²SCAN", "starting_structure": "a calculated one from the Alexandria database"}, "values": {"mean_charges_e": {"Sc": 1.6, "Zr": 1.57, "Co": -0.87, "Pt": -2.3}, "mean_basin_volumes_Å3": {"Sc": 10.3, "Zr": 13.9, "Co": 18.1, "Pt": 27.1}}, "ground_state": {"method": "r²SCAN", "program": "our DFT code", "energy_above_hull_meV_per_atom": 70, "magnetic_order": "antiferromagnetic"}, "repeats": [{"of": "Bader's analysis", "report": ["The program critic2 divided VASP's r²SCAN density of our DFT code's structure among the atoms by Bader's method.", "This run departs from the one that found the crystal's state: the energy differs by over 25 meV per atom and a moment differs by 1.68 μB. So one of the two isn't converged, or they are in different states. Both runs are VASP's, so its figures, which follow, aren't judged. Bader charges, in e, as each element's mean: Sc +1.58, Zr +1.57, Co −1.04 and Pt −2.11."]}], "notes_on_the_results": {"notes": ["The remaining notes are on the crystal's structure and ground state.", "In its magnetic order, a distortion strains the crystal by up to 1.7%, which is averaged out in the structure that is given."]}, "run_times": {"this_property": ["Our DFT code, r²SCAN single point with Bader charges (16 atoms, 864 k-points, spin-polarised): 1.8 min on 16 vCPUs (AMD EPYC)."]}}